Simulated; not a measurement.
{"formula": "ThSe2I2", "space_group": "C2/m", "property": "band gap under pressure", "method": {"name": "r²SCAN+rVV10, from cells of slightly less and more volume with the shape and atoms relaxed, at 0 K", "program": "dft", "known_error": "In our tests of r²SCAN on nine mostly stiff crystals without moments, the gap's dE/d ln V was on average 1.0 eV from the measured one and its dE/dP 7 meV per GPa, though a soft crystal's error per GPa can be many times that."}, "notes": ["Its molecules, chains or layers are only weakly bound to one another, so the modulus, and any slope per GPa, is rough.", "The slopes leave out spin–orbit coupling, which can change them.", "The remaining notes are on the crystal's structure and ground state.", "The gap in r²SCAN+rVV10 is typically 20 to 30% too narrow, by our tests."], "caution": "The crystal's structure or ground state is in some doubt; see the notes after the results.", "values": {"gap_slope_with_pressure_meV_per_GPa": -133, "gap_slope_with_log_volume_eV": 1.7, "least_direct_gap_slope_with_log_volume_eV": 1.64, "hydrostatic_bulk_modulus_GPa": 12.8}, "structure": {"cell": {"a": 7.656, "b": 13.747, "c": 7.689, "beta": 110.71}, "sites": [["Th", "4g", 0, 0.1416, 0], ["Se", "4i", 0.1275, 0, 0.3126], ["Se", "4i", 0.3125, 0, 0.124], ["I", "8j", 0.2616, 0.3027, 0.2559]], "relaxed_in": "r²SCAN+rVV10", "starting_structure": "a calculated one from the Alexandria database"}, "ground_state": {"method": "r²SCAN+rVV10", "program": "dft", "energy_above_hull_meV_per_atom": 5, "band_gap_eV": 2.04, "band_gap_with_spin_orbit_eV": 1.98, "magnetic_order": "none"}, "notes_on_the_results": {"notes": ["With 2% less and more volume (steps of 0.02 in ln V), and the shape and atoms relaxed, the pressure changes by +0.28 and −0.23 GPa, which is a bulk modulus of 12.8 GPa. Each 1% of volume changes a by 0.36%, b by 0.06% and c by 0.42%, and the angles too.", "The r²SCAN+rVV10 gap changes by −36 meV when squeezed and by +32 meV when stretched, so dE/d ln V is 1.70 eV and dE/dP is −132.8 meV per GPa.", "The least direct gap changes by −35 meV when squeezed and by +31 meV when stretched, so its dE/d ln V is 1.64 eV and its dE/dP is −128.0 meV per GPa.", "The remaining notes are on the crystal's structure and ground state.", "The crystal's relaxation moved far from the starting structure.", "The crystal lies 5 meV per atom above another structure of this formula, one from Alexandria in space group P-1."]}, "run_times": {"this_property": ["r²SCAN+rVV10 relaxation in a fixed cell, 9 runs (10 atoms, 108 k-points): from 20 s (3 steps) to 48 s (5 steps) on 16 vCPUs (Intel Xeon), summing to 4.5 min.", "r²SCAN+rVV10 single point with band energies, 3 runs (10 atoms, 3×3×3 k-mesh, bands at 52 k-points): 11 to 19 s each on 16 vCPUs (Intel Xeon), summing to 44 s.", "Together these used 83 vCPU-minutes."]}}